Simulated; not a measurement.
{"formula": "CsCuAsO4", "space_group": "C2/m", "property": "orbital make-up of the electronic states", "method": {"name": "r²SCAN+U (U = 3 eV on Cu), with Löwdin's projections of the states", "program": "our DFT code", "known_error": "In our tests on eleven compounds of Cr to Ni, VASP's U, which acts on other orbitals than our DFT code's, gave the d states 1 to 9 points more of the valence edge, in one made the lowest empty state another band's, and moved the d states' centre up by up to 0.4 eV and the anion's p down by up to 0.6 in the five where those were compared, while another choice of orbitals often changes a share by 10 to 60% of itself."}, "notes": ["Our DFT code projects the states on free atoms' orbitals, made orthogonal by Löwdin's method, and our own script averages over energy, so counts and shares are approximate.", "A shell's centre is the mean energy of the middle 80% of its filled states, over all its element's atoms, and its marks are the means around their 10% and 90% points. Its count includes its share of the bonds, so a formally empty shell has one too.", "What a shell has below the lowest energy that is counted, as in the 2s bands of N, O and F, is left out, so its count can be short.", "Energies are from the valence-band top, and states are counted down to −12 eV, or −17 for Cs 5p and As 4s. A shell may have gaps between its marks, so its centre is a mean and needn't be a level. Weight in a distant band can pull a mark far out, and the centre too.", "The U lowers the filled states of the shell that it acts on and raises the empty ones, so these figures depend on its size.", "The shares of the highest filled and the lowest empty state are means over any states that are degenerate with them. Those within 0.3 eV can differ, since a flatter band nearby can outweigh that state.", "The rest of the states lies in shells that aren't named, such as most elements' outer s, or in no orbital, as between the atoms. Most metals' empty p shells aren't projected on, so their neighbours' counts and shares take in part of that weight.", "The empty d shell of Cs isn't projected on, so the other atoms' shares take in part of that weight.", "These states are calculated without spin–orbit coupling, which would split Cs 5p.", "The remaining notes are on the crystal's structure and ground state.", "In our tests on ten oxides and oxychlorides of divalent Cu, the gap in r²SCAN with a U missed measured ones by 0.4 eV on average, and was from 1.0 too narrow to 0.4 too wide.", "r²SCAN+U can choose the wrong magnetic order, or give one to a crystal that really has none."], "caution": "The crystal's structure or ground state is in some doubt; see the notes after the results.", "structure": {"cell": {"a": 6.961, "b": 7.192, "c": 10.387, "beta": 106.29}, "sites": [["Cs", "4i", 0.1731, 0, 0.3508], ["Cu", "4e", 0.25, 0.25, 0], ["As", "4i", 0.4101, 0, 0.8077], ["O", "4i", 0.2679, 0, 0.6508], ["O", "4i", 0.2759, 0, 0.9261], ["O", "8j", 0.0524, 0.3038, 0.8362]], "relaxed_in": "r²SCAN+U (U = 3 eV on Cu)", "starting_structure": "a guess, made by putting other elements into another crystal's structure, and relaxing or resizing it with learned potentials"}, "values": {"filled_shells": {"Cs 5p": {"electrons_per_atom": 6.0, "centre_eV": -6.26, "lower_mark_eV": -6.5, "upper_mark_eV": -5.3}, "Cu 3d": {"electrons_per_atom": 9.2, "centre_eV": -3.29, "lower_mark_eV": -5.4, "upper_mark_eV": -1.5}, "As 4s": {"electrons_per_atom": 0.5, "centre_eV": -8.44, "lower_mark_eV": -8.7, "upper_mark_eV": -5.9}, "As 4p": {"electrons_per_atom": 1.2, "centre_eV": -4.59, "lower_mark_eV": -6.3, "upper_mark_eV": -2.1}, "O 2p": {"electrons_per_atom": 5.1, "centre_eV": -2.43, "lower_mark_eV": -6.2, "upper_mark_eV": -0.6}}, "shares_within_0.3_eV_of_the_valence_band_top_percent": {"O 2p": 77, "Cu 3d": 19, "the rest": 4}, "shares_within_0.3_eV_of_the_conduction_band_bottom_percent": {"Cu 3d": 63, "O 2p": 29, "As 4p": 1, "As 4s": 1, "the rest": 6}, "shares_of_the_highest_filled_state_percent": {"O 2p": 80, "Cu 3d": 16, "the rest": 3}, "shares_of_the_lowest_empty_state_percent": {"Cu 3d": 64, "O 2p": 28, "As 4s": 1, "As 4p": 1, "the rest": 6}}, "ground_state": {"method": "r²SCAN+U", "program": "our DFT code", "energy_above_hull_meV_per_atom": 0, "magnetic_order": "antiferromagnetic"}, "notes_on_the_results": {"notes": ["The highest energy at which Cs 5p holds most of the states is −6.02 eV, with no empty range between that and the next filled states.", "The remaining notes are on the crystal's structure and ground state.", "The crystal's relaxation began in space group C2/c with 28 atoms in the primitive cell, and ended within 0.03 Å of the higher symmetry of space group C2/m.", "The electrons with a U may settle in several states, and this is the lowest that a search found in this cell."]}, "run_times": {"this_property": ["Our DFT code, r²SCAN+U single point with density of states (28 atoms, 75 k-points, 363-point k-mesh for the density of states, spin-polarised): 3.1 min on 16 vCPUs (AMD EPYC)."]}}